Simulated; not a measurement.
{"formula": "Ca2CrN2", "space_group": "C2/m", "property": "plasma frequency and Fermi velocity", "method": {"name": "r²SCAN", "program": "The DFT code and BoltzTraP2 26.3.1", "known_error": "In our tests on 28 metals, its plasma frequencies missed the measured ones by 13% in the median and were mostly too high, most of all in the magnets Fe and FeSn, at 1.7 and 2.6 times the measured."}, "notes": ["BoltzTraP2 interpolated the bands from 1036 irreducible k-points. The sums over the Fermi surface are at 300 K, without spin–orbit coupling. The plasma frequency is Drude's, unscreened. All electrons are taken to have one mean free path λ, which isn't calculated. Correlations that make electrons heavier are left out.", "These are the figures of the magnetic order that is given, and can change much with that order.", "The remaining notes are on the crystal's structure and ground state.", "r²SCAN can give a metal moments that are too large, or that the real one lacks, and can choose the wrong order.", "r²SCAN puts the magnetic metals Cr, Fe and Co too low in energy beside many of their compounds, so this crystal's energy above the hull may be too high."], "caution": "Some of these results are doubtful; see the notes after them.", "structure": {"cell": {"a": 10.91, "b": 5.001, "c": 6.526, "beta": 119.14}, "sites": [["Ca", "4i", 0.0317, 0, 0.2732], ["Ca", "4i", 0.3226, 0, 0.8818], ["Cr", "4i", 0.3671, 0, 0.3704], ["N", "4i", 0.1951, 0, 0.1331], ["N", "4i", 0.4894, 0, 0.7057]], "relaxed_in": "r²SCAN", "starting_structure": "a calculated one from the Alexandria database"}, "values": {"plasma_frequency_eV": 1.15, "rms_fermi_velocity_1e5_m_per_s": 2.27, "resistivity_times_mean_free_path_1e-16_ohm_m2": 93.1, "lowest_plasma_frequency_eV": 0.68, "highest_plasma_frequency_eV": 1.65, "resistivity_times_mean_free_path_along_best_axis_1e-16_ohm_m2": 55.4, "resistivity_times_mean_free_path_along_worst_axis_1e-16_ohm_m2": 180}, "ground_state": {"method": "r²SCAN", "program": "dft", "energy_above_hull_meV_per_atom": 117, "magnetic_order": "antiferromagnetic"}, "notes_on_the_results": {"notes": ["The plasma frequency is 1.65 eV at 15° from [10−1], 0.88 at 16° from [101] and 0.68 along b, with a root mean square of 1.15. On their own k-mesh, these sums have 0.15 states per eV and atom at the Fermi level.", "The resistivity times λ is 55.4 × 10⁻¹⁶ Ω m² at 19° from c, 116 at 19° from the normal to the bc plane and 180 along b, with a harmonic mean of 93.1.", "In this method it has few carriers, whose number rests on a slight overlap of the bands, so these figures are only rough.", "The remaining notes are on the crystal's structure and ground state.", "The ground state's bands, in r²SCAN, touch or overlap only slightly, and that functional can close a real gap."]}, "run_times": {"this_property": ["r²SCAN single point with band energies, 5 runs (10 atoms, 576 k-points, spin-polarised): from 37 s (bands at 144 k-points) to 65 s (bands at 320 k-points) on 16 vCPUs (AMD EPYC), summing to 4.2 min.", "BoltzTraP2, band interpolation and Boltzmann transport, 3 runs (10 atoms, 6 bands): from 3 s (144 irreducible k-points) to 6 s (1,036 irreducible k-points) on 4 vCPUs (AMD EPYC), summing to 12 s.", "Together these used 67 vCPU-minutes."]}}